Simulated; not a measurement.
{"formula": "Hg2P2Se6", "space_group": "C2/c", "property": "point defect", "of": {"defect": "Cl on Se's site", "site": ["Se", "8f", 0.2142, 0.1096, 0.1583]}, "method": {"name": "DD-RSH-CAM supercell at one k-point, with the atoms held where r²SCAN+rVV10 left them after a search in PBEsol, and corrected for its size", "program": "VASP 6.6.1, with our DFT code for the band gap and the permittivities, and pydefect 0.10.1 for the correction", "known_error": "Seventeen donors' levels were 0.19 eV from measured ones on average, but the six deeper than 0.1 eV were 0.4 off and the worst 1.7."}, "notes": ["VASP then ran DD-RSH-CAM on four of the defect's structures and on the perfect cell, with the atoms held. Those are the states that were stable in r²SCAN or might become so, and the hybrid hasn't tested any other charge. The valence-band top is the perfect cell's highest level, moved by r²SCAN's step from its k-point to the true top, and the gap of 2.1 eV is DD-RSH-CAM's by our DFT code. These values leave out spin–orbit coupling, which narrows the ground state's gap by 0.04 eV. DD-RSH-CAM's share of exact exchange falls from 100% at short range to 12% at long range, which is the inverse of the crystal's electronic permittivity, and is half way between at 0.4 Å.", "Only the nearest neighbours are listed, so longer bonds may be left out.", "The remaining notes are on the crystal's structure and ground state.", "The gap in r²SCAN+rVV10 is typically 20 to 30% too narrow, by our tests."], "values": {"host_band_gap_eV": 2.14, "stable_charges": [1, -1], "transition_levels": [{"charges": "+1/-1", "above_valence_band_eV": 1.46, "below_conduction_band_eV": 0.67}]}, "structure": {"cell": {"a": 6.572, "b": 11.445, "c": 13.691, "beta": 98.28}, "sites": [["Hg", "8f", 0.1765, 0.0918, 0.4393], ["P", "8f", 0.206, 0.2339, 0.9168], ["Se", "8f", 0.1188, 0.4186, 0.1227], ["Se", "8f", 0.1279, 0.1996, 0.6124], ["Se", "8f", 0.2142, 0.1096, 0.1583]], "relaxed_in": "r²SCAN+rVV10", "starting_structure": "a measured one from the Crystallography Open Database"}, "ground_state": {"method": "r²SCAN+rVV10", "program": "our DFT code", "energy_above_hull_meV_per_atom": 0, "magnetic_order": "none"}, "notes_on_the_results": {"notes": ["Charges from +1 to −1 were calculated, in a supercell of 60 atoms whose images lie 11.4 Å apart. There, at one mean-value k-point, away from Γ, VASP relaxed twelve defect structures with PBEsol, and then, with r²SCAN+rVV10, the best at each charge that the defect held. A relaxation stops, often at its first step in the second functional, once it is predicted to gain under 4 meV more in the first or 8 meV in the second, and that gain is counted. One that runs out of steps may have up to 50 meV left. The size correction (after Kumagai and Oba) uses a static permittivity taken as 7.7 to 17.9 by axis. In our DFT code's perturbation theory with r²SCAN a polar vibration is too near zero in frequency to fix the permittivity, and that vibration is taken as real and very soft. Of three sites it is on the one that is lowest at a charge of +1, by 0.10 and 0.18 eV in PBEsol. Its other charges were started only there, and on another site its levels may differ.", "As the Fermi level rises through the gap, the defect's charge goes from +1 to −1. (+1/−1) lies 1.46 eV above the valence-band top and 0.67 eV below the conduction-band bottom. It takes more than one electron at once (negative U), and there the charge 0 lies 0.45 eV higher.", "Counting from the valence-band top, the study from r²SCAN+rVV10's energies, in HSE06's gap of 1.9 eV, has (+1/−1) at 1.14 eV. That puts (+1/−1) 0.75 eV below HSE06's conduction-band bottom.", "At a charge of +1, it has 1 P at 2.04 Å, where Se had 1 P at 2.17 Å, and lies 0.3 Å off the site, and one Hg atom has moved 0.7 Å away from the defect's site. At a charge of −1, it has 2 Hg at 2.61 to 3.07 Å and 1 P at 3.04 Å, where Se had 1 P at 2.17 Å and 1 Hg at 2.73 Å, and lies 1.0 Å off the site."]}, "run_times": {"this_property": ["Our DFT code, r²SCAN DFPT permittivity and Born charges with their ground state (20 atoms, 50 k-points, further k-points of its own for the field's response): 5.8 min on 16 vCPUs (Intel Xeon).", "Our DFT code, RPA@r²SCAN dielectric matrix at one q-point with its ground state (20 atoms, 3 k-points, 2,125 empty bands, 100 eV screening cutoff): 2.5 min on 16 vCPUs (Intel Xeon).", "Our DFT code, DD-RSH-CAM single point (20 atoms, 30 k-points): 5.2 min on 32 vCPUs (Intel Xeon).", "Our DFT code, DD-RSH-CAM's screened stand-in single point with band energies (20 atoms, 30 k-points, bands at 4 k-points): 7.0 min on 32 vCPUs (Intel Xeon).", "Our DFT code, r²SCAN single point (20 atoms, 24 k-points): 17 s on 4 vCPUs (AMD EPYC).", "Our DFT code, r²SCAN single point (20 atoms, 105 k-points): 13 s on 16 vCPUs (AMD EPYC).", "Our DFT code, r²SCAN single point with band energies, 3 runs (20 atoms): from 7 s (45 k-points, bands at 4 k-points) to 27 s (24 k-points, bands at 67 k-points) on 16 vCPUs, summing to 53 s.", "Our DFT code, r²SCAN single point with band energies, 2 runs (20 atoms, 24 k-points): 19 s (bands at 5 k-points) and 24 s (bands at 8 k-points) on 4 vCPUs (AMD EPYC).", "Our DFT code, HSE06 single point with band energies (20 atoms, 30 k-points, bands at 4 k-points): 3.0 min on 32 vCPUs (Intel Xeon).", "Our DFT code, r²SCAN DFPT Γ-point phonons, permittivity and Born charges with their ground state (20 atoms, 50 k-points, further k-points of its own for the field's response): 1.8 min on 16 vCPUs (AMD EPYC).", "pydefect, finite-size charge corrections, 32 runs: 2 to 5 s each on 4 vCPUs, summing to 91 s.", "Its runs, timed or not, include those on the perfect crystal, and the semilocal search for the defect's structures."]}}